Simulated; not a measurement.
{"formula": "La8Sn5Sb", "space_group": "I-4", "property": "electric field gradients and quadrupole couplings", "method": {"name": "r²SCAN", "program": "dft", "known_error": "In our tests on 74 crystals, 83 quadrupole couplings of various elements lay typically 10% from the measured ones, and within 25% four times in five, though small ones can be far off."}, "notes": ["The gradients are for atoms at rest. Vzz is the tensor's principal value of largest size. A coupling is the size of eQVzz/h, for the isotope's tabulated quadrupole moment Q (Stone, IAEA, INDC(NDS)-0833, 2021). A site's number counts its element's sites in the structure's order.", "Spin–orbit coupling is left out, which can move the gradients at and beside Sn and Sb. In our tests it moved some heavy elements' by next to nothing, and Bi's in Bi₂Se₃ by over half."], "caution": "Some of these results are doubtful; see the notes after them.", "structure": {"cell": {"a": 9.828, "c": 9.819}, "sites": [["La", "8g", 0.0695, 0.319, 0.9433], ["La", "8g", 0.0708, 0.1801, 0.3054], ["Sn", "2a", 0, 0, 0], ["Sn", "8g", 0.1255, 0.2493, 0.6246], ["Sb", "2c", 0, 0.5, 0.25]], "relaxed_in": "r²SCAN", "starting_structure": "a calculated one from the Alexandria database"}, "values": {"sites": {"La1": {"Vzz_1e21_V_per_m2": -5.16, "asymmetry": 0.43, "isotope": "139La", "quadrupole_coupling_size_MHz": 25.7, "highest_NQR_line_MHz": 5.4}, "La2": {"Vzz_1e21_V_per_m2": -5.66, "asymmetry": 0.19, "isotope": "139La", "quadrupole_coupling_size_MHz": 28.2, "highest_NQR_line_MHz": 6.02}, "Sn1": {"Vzz_1e21_V_per_m2": 5.72, "asymmetry": 0.0}, "Sn2": {"Vzz_1e21_V_per_m2": 5.06, "asymmetry": 0.17}, "Sb": {"Vzz_1e21_V_per_m2": 7.71, "asymmetry": 0.0, "Vzz_axis": "along c", "isotope": "121Sb", "quadrupole_coupling_size_MHz": 101, "highest_NQR_line_MHz": 30.4}}}, "ground_state": {"method": "r²SCAN", "program": "dft", "energy_above_hull_meV_per_atom": 2, "magnetic_order": "none"}, "notes_on_the_results": {"notes": ["By Löwdin's projections, Sb's p orbital along the axis of Vzz holds 1.27 electrons, and the two across it 1.29 each on average. These counts move charge from anions to cations, so they compare only between sites with like neighbours, and to about 0.03 electron. In our tests an imbalance of under 0.2 electron followed the gradient poorly.", "At La1, La2, Sn1 and Sn2, a coarser mesh of k-points may change the gradient by up to a quarter, or by 0.04 × 10²¹ V/m² where it is small."]}, "run_times": {"this_property": ["r²SCAN single point with electric field gradients, 2 runs (14 atoms): 22 s (192 k-points) and 52 s (500 k-points) on 16 vCPUs (AMD EPYC).", "r²SCAN single point (14 atoms, 192 k-points): 36 s on 16 vCPUs (AMD EPYC).", "Together these used 29 vCPU-minutes."]}}